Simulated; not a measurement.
{"fragment": "H", "formula": "H", "covered_by": "Co*, 24 in the cell, or 20.5 a nm²", "face": "CoSi(100)", "about": "Part of a network of reactions for the thermal atomic layer deposition of CoSi on itself. The slab was cut from the crystal at rev-vdW-DF2's lattice (a = 4.419 Å), and is 7.5 Å thick, with its lowest 50% of atoms held and Co and Si outermost. In rev-vdW-DF2 it had the lowest surface energy, by only 1 to 3%, of 29 endings of 6 low-index faces that aren't polar, each in its smallest cell, at chemical potentials midway between those of the film's equilibria with its two neighbouring solids. In rev-vdW-DF2's tests of this slab with Cl, CO and an adatom, a finer k-mesh than the energies' moved an energy of adsorption by up to 0.008 eV (0.5%), a wider cell (where the site was the same) by 0.005 eV (0.3%), and more held layers by 0.01 eV (0.7%), where the percentages are of those energies' mean size. The clean slab has no moment in rev-vdW-DF2, but r²SCAN+rVV10 has a magnetic state that is 20 meV an atom lower, which isn't used.", "method": "Plane-wave PAW DFT in our DFT code. rev-vdW-DF2 made the structures and vibrations, from starts that learned potentials proposed, and r²SCAN+rVV10, optB88-vdW and RPBE are single points on those structures. optB88-vdW is close kin to rev-vdW-DF2, so their agreement shows little. RPBE has no dispersion, so it binds large fragments too weakly, to the slab and to each other. A star marks what is adsorbed. Energies are electronic, with no zero-point energy unless they say so. PET-MAD ran with D3 dispersion. The slab is Co48Si48, with its lowest 48 atoms held, in a cell of 1.17 nm² by 25 Å, with a dipole correction. Its k-mesh is 2×2 shifted for structures and 3×3 for energies, which are extrapolated from a Gaussian smearing of 0.2 eV. Each energy had a search for lower electronic states. rev-vdW-DF2's also tested for a magnet, and the other methods have spin only where it found one. In a bond or a structure the slab's atoms are marked (s) and the layer's (l), and z is from the slab's highest atom under the layer alone. Atoms count as bonded within 1.22 times the sum of their covalent radii plus 0.1 Å, and hollows of different stacking aren't told apart. Wavenumbers are with the slab held still, so by the reduced mass the stretch of a bond to one of its atoms is too low, by up to about half where that atom is much the lighter. The layer is held still too, so the stretch of a heavy atom's bond to one of its light atoms can be several times too low. The layer serves as the surface. Its atoms stay near their places in the lowest arrangement found in which all touch the slab, and none of the slab's moves by over about 1.8 Å. Each energy is taken against that layer alone. Whatever the equation names is added to the whole layer. Whether such a layer would form, or last at a process's temperature, isn't tested here.", "the_layer_alone_in_rev-vdW-DF2": {"copies_by_their_bonds": {"Co to 1 Co and 1 Si": 12, "Co to 2 Co and 3 Si": 6, "Co to 3 Co and 2 Si": 6}, "contacts_of_bonding_length_between_copies": {"Co–Co": 72}}, "known_errors": ["Against 9 binding energies of H, O and small molecules on Ru, Rh and Ir, derived from measurements, the mean absolute error was 0.33 eV (29% of the mean size) in rev-vdW-DF2, 0.49 (43%) in r²SCAN+rVV10, 0.33 (29%) in optB88-vdW and 0.29 (25%) in RPBE. In rev-vdW-DF2, all of them were too strong. RPBE's error is mostly that of NH₃ and two alkanes, which it binds too weakly or not at all. In rev-vdW-DF2, 7 differences between them of over 0.2 eV (0.61 on average) were 25% off, and 100% had the right sign. So rev-vdW-DF2 missed our pass mark (0.2 eV and 25%, with differences under 50% off and 85% right in sign). Trends between faces are barely tested. No measured case had a halogen, a precursor or a large ligand, or was on Mo or a compound.", "That check is of clean faces. Among spectators only two values were checked, water's binding among O on Ru and CO's barrier to burning among O on Rh (with 0.44 of a layer, against the measured 0.5), and the mean absolute error was 0.18 eV (20% of the mean size) in rev-vdW-DF2, 0.33 (37%) in r²SCAN+rVV10, 0.18 (21%) in optB88-vdW and 0.27 (30%) in RPBE. These are too few for a pass.", "A lower arrangement may exist. A fragment that is no step's reactant has seldom had such a start.", "Of 161 random states and tops on covered faces, a search twice as long from another seed found one lower by over 0.1 eV for 29 (18%), by 1.12 eV at most, and only a higher one for 25. It found one for 1 of the 2 that had none.", "In 14 random cases with no spin in the narrower cells, VASP's r²SCAN+rVV10 gave the saddles' heights over their two ends within 0.008 eV of this program's on average (1.0% of their mean size), and 0.04 eV at worst."], "search": "The learned potential PET-MAD relaxed 32 starts. Another learned potential relaxed the lowest again, with more starts. DFT relaxed 5 of the proposed structures.", "reaction": "0.5 H2(g) → H*", "its_energy_eV": {"covered": {"rev-vdW-DF2": -0.61, "r²SCAN+rVV10": -0.77, "optB88-vdW": -0.55, "RPBE": -0.45, "range": "0.32 eV, 54% of their mean size (0.22 eV without RPBE)", "signs": "agree"}, "clean": {"rev-vdW-DF2": -0.22, "r²SCAN+rVV10": -0.29, "optB88-vdW": -0.19, "RPBE": -0.12}}, "rise_from_the_clean_face_eV": {"rev-vdW-DF2": -0.39, "optB88-vdW": -0.36, "RPBE": -0.33, "range": "0.06 eV, 17% of their mean size (0.03 eV without RPBE)", "signs": "agree"}, "in_rev-vdW-DF2": {"bonded": "H to 3 Co", "bonded_on_the_clean_face": "H to 1 Co and 1 Si", "bonds_to_the_slab_Å": {"H1–Co(l)": [1.71, 1.75, 1.81]}, "bader_charge_e": -0.29, "work_function_eV": {"the_layer_alone": 5.01, "with_it": 4.99}, "moment_of_the_cell_μB": {"the_layer_alone": 41.32, "with_it": 41.08}, "wavenumbers_cm-1": "644 786 1176", "structure_Å": "H1 0.00 0.00 2.58; Co(l) -0.48 -1.69 2.13; Co(l) -1.15 0.61 1.47; Co(l) 1.16 -0.18 1.28"}, "notes_on_the_results": {"doubts": ["H* has a moment, but r²SCAN+rVV10 would make the whole slab a magnet. So that method ran without spin, and its energy includes rev-vdW-DF2's change with spin, of -4.86 eV.", "The layer alone has a moment, but r²SCAN+rVV10 would make the whole slab a magnet. So that method ran without spin, and its energy includes rev-vdW-DF2's change with spin, of -4.89 eV."]}, "run_times": ["a search for a fragment's layers with the learned potential PET-MAD (124 atoms): 4,373 s on 16 vCPUs (AMD EPYC).", "anneals by molecular dynamics, and relaxations with a learned potential, and not DFT (120 atoms): 119 s on one shared H100.", "relaxations with a learned potential, and not DFT, 2 runs (120 to 121 atoms): 2 to 6 s each on one shared H100.", "rev-vdW-DF2 relaxation of a slab in our DFT code, 9 runs (120 to 121 atoms): 270 to 521 s each on 16 vCPUs (AMD EPYC).", "rev-vdW-DF2 single point on a slab in our DFT code, with a search for lower electronic states, 3 runs (120 to 121 atoms): 233 to 420 s each on 32 vCPUs (AMD EPYC, Intel Xeon).", "a search for a fragment's poses with the learned potential PET-MAD (121 atoms): 71 s on 16 vCPUs (AMD EPYC).", "r²SCAN+rVV10 single point on a slab in our DFT code, with a search for lower electronic states, 2 runs (120 to 121 atoms): 165 to 279 s each on 16 vCPUs (AMD EPYC).", "rev-vdW-DF2 single point on a slab in our DFT code, with a search for lower electronic states, 3 runs (120 to 121 atoms): 121 to 205 s each on 16 vCPUs (AMD EPYC).", "optB88-vdW single point on a slab in our DFT code, with a search for lower electronic states, 2 runs (120 to 121 atoms): 328 to 1,096 s each on 32 vCPUs (Intel Xeon).", "RPBE single point on a slab in our DFT code, with a search for lower electronic states, 2 runs (120 to 121 atoms): 543 to 1,202 s each on 32 vCPUs (AMD EPYC, Intel Xeon).", "rev-vdW-DF2 force constants of an adsorbate by finite differences in our DFT code (121 atoms): 426 s on 16 vCPUs (AMD EPYC)."]}